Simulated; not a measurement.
{"material": "amorphous SiO₂/largely crystalline HfO₂ with an oxide layer of 50% Be and 50% V", "family": "dipole layers between amorphous silica and largely crystalline hafnia", "design": {"dopant": "V", "codopant": "Be", "share": 50}, "added_cations_1e14_per_cm2": {"Be": 3.63, "V": 3.63}, "method": "Learned potentials made this structure. NEP89 quenched the two films, and PET-MAD relaxed them, and then, with every mass set to 25 u, melted the middle of the stack at 5000 K, held it at 3200 K for 4.5 ps, cooled it to 1400 K in 9 ps and then to 100 K, and relaxed it. r²SCAN at 500 eV (PAW, Γ point, dipole correction) then relaxed it for up to 12 steps, towards 0.12 eV/Å. Atoms tagged 0 stayed where the potentials put them, and those tagged 2 moved as one body. The undoped stacks' and crystalline oxides' values were calculated beforehand in the DFT code, with the same PAW files. A threshold shift is the vacuum step of a blank, which is the same stack with a layer of HfO₂, less this stack's.", "check_against_measurements": "This method missed its check: for six elements, differences between mean shifts were 0.32 V off, where 0.25 was allowed and predicting no change gives 0.44. That supports a large change's direction, and not its size. The other quantities are unchecked. No measured shift was compared for Be. No measured shift was compared for V.", "limits": "There is no silicon channel, gate metal or fixed charge, and the layer was put at the interface by hand. The potentials have no explicit long-range electrostatics. PET-MAD's energies favour large dipoles more than r²SCAN's do, so it probably exaggerates differences between layers. The slab's free faces can set its gap. The melt's height is fixed by an assumed volume for each oxide, which the added thickness mostly repeats.", "note": "This is one small glass. Its step scatters from glass to glass by 0.6 to 1.2 V, depending on the layer, so only the mean of many is a prediction. A state's shares are as the DFT code divides it among the atoms, and another division would give other shares.", "zero_of_the_shifts": "The blank only adds HfO₂ to HfO₂, which should shift nothing, yet its vacuum step lies 0.26 ± 0.05 V from that of the stack with no layer, for an unknown cause. So the zero of these shifts is unsure by about that much, and those from the blank were mostly more negative than the measured ones.", "threshold_shift_of_all_cells_V": {"mean": 0.004, "standard_error": 0.084, "cells": 123, "mean_from_the_stack_with_no_layer": 0.261}, "r2SCAN": {"vacuum_step_hafnia_less_silica_eV": -2.448, "slab_gap_eV": 0.58, "highest_filled_state_shares": {"Si": 0.04, "O": 0.94, "Hf": 0.0, "Be": 0.02, "V": 0.0}, "lowest_empty_state_shares": {"Si": 0.0, "O": 0.27, "Hf": 0.03, "Be": 0.0, "V": 0.69}, "threshold_shift_V": 0.531, "largest_force_left_eV_per_angstrom": 0.095, "dopants": {"Be": {"effective_coordination_number": 2.76, "oxygen_bond_angstrom": 1.55, "share_of_its_oxygens_on_Si": 0.64, "share_of_its_oxygens_on_Hf": 0.55}, "V": {"effective_coordination_number": 4.28, "oxygen_bond_angstrom": 1.756, "share_of_its_oxygens_on_Si": 0.24, "share_of_its_oxygens_on_Hf": 0.76}}, "Si_O_Si_bridges": 40, "oxygens_on_one_Si": 16, "O_O_bonds": 0}, "structure_from_the_learned_potentials": {"cell_angstrom": [10.5, 10.5, 29.0], "elements": "Si Si O O Si O Si O O O O O Si O O O Si O O O O Si O O Si O O O O O Si O O O O O O Si O O Si O O O Si O O O O O O Si O Si O O O Si O Si Si O Si Si Si Si Si O Si O Si O O O O Hf O Hf O O Hf O O Hf Hf Hf O Hf Hf O Hf O O O O O O O O Hf Hf O O O Hf Hf O Hf O O O O O Hf O O Hf Hf O O O Hf O O O O O Hf O O O Hf Hf O O O O Hf Hf Hf O O O O Be O Be O O O V V O O V O O O O O Be Be O O V O", "tags": "1110110010101001010011110011100110001110111001110010000001111010000001102221222211111211211112222121222122122211211222111121112111222122112121211111111111111111111111", "positions_angstrom": [[8.679, 4.502, 12.759], [0.092, 5.907, 10.899], [9.771, 7.158, 10.226], [8.092, 8.083, 7.917], [0.282, 3.166, 9.181], [6.334, 5.824, 16.273], [3.524, 4.917, 7.942], [3.116, 3.634, 6.998], [1.378, 0.156, 10.363], [4.098, 6.416, 5.451], [4.294, 2.835, 11.52], [0.769, 2.7, 6.022], [0.355, 1.044, 11.26], [2.774, 8.664, 6.421], [2.64, 6.227, 7.584], [7.808, 1.505, 9.685], [5.498, 5.743, 6.083], [0.374, 4.712, 9.81], [1.29, 6.825, 5.495], [4.812, 10.078, 6.015], [2.731, 8.485, 10.233], [4.408, 4.244, 10.735], [9.861, 5.556, 12.328], [3.895, 0.27, 11.008], [6.309, 0.128, 6.209], [5.06, 5.32, 7.589], [5.454, 8.508, 12.14], [4.086, 5.269, 11.959], [3.36, 4.519, 9.509], [6.863, 2.955, 7.652], [2.055, 2.389, 6.978], [5.178, 1.886, 9.43], [9.408, 0.493, 11.746], [10.346, 6.828, 7.836], [1.585, 2.335, 8.536], [8.13, 5.674, 8.93], [5.104, 6.826, 14.127], [5.018, 1.447, 11.009], [4.466, 9.494, 14.383], [6.619, 6.899, 6.027], [0.51, 2.728, 13.594], [10.41, 2.375, 10.493], [6.9, 6.85, 10.773], [3.594, 10.123, 8.45], [2.75, 7.057, 6.19], [1.586, 5.3, 17.496], [5.824, 4.584, 10.04], [7.94, 9.205, 11.635], [6.418, 1.572, 5.45], [9.166, 7.465, 5.595], [6.374, 1.057, 11.747], [3.431, 10.082, 6.843], [10.021, 4.987, 6.084], [7.791, 7.989, 6.31], [2.642, 0.963, 6.48], [6.151, 4.342, 5.476], [6.517, 0.387, 7.794], [6.977, 7.991, 11.905], [7.931, 4.371, 11.334], [2.895, 10.044, 9.96], [3.781, 9.772, 15.82], [9.66, 3.036, 8.005], [7.206, 5.35, 10.247], [9.029, 7.041, 8.756], [10.364, 6.546, 6.225], [6.956, 3.012, 6.019], [6.589, 1.735, 8.679], [8.534, 3.008, 5.622], [9.867, 3.431, 6.43], [1.455, 4.102, 13.591], [4.534, 8.214, 13.4], [7.341, 9.453, 5.756], [5.841, 7.396, 23.544], [8.233, 9.144, 21.537], [3.033, 0.395, 23.492], [5.64, 4.731, 18.282], [5.512, 2.145, 21.733], [9.65, 0.392, 22.022], [5.84, 0.396, 23.544], [2.983, 9.146, 21.535], [0.4, 3.947, 18.528], [9.504, 5.602, 18.132], [9.46, 3.757, 19.935], [3.084, 2.316, 19.377], [2.035, 4.065, 15.751], [6.984, 9.144, 23.122], [9.301, 7.739, 19.743], [8.385, 2.214, 19.301], [4.399, 7.395, 22.018], [3.029, 7.767, 12.895], [2.665, 5.706, 13.153], [3.461, 2.998, 14.774], [1.79, 7.977, 18.768], [5.512, 5.644, 21.732], [2.983, 2.146, 21.535], [0.591, 0.392, 23.548], [2.983, 5.648, 21.535], [6.965, 8.135, 15.507], [8.281, 3.896, 23.496], [7.838, 9.253, 19.533], [1.736, 5.642, 23.122], [5.84, 3.896, 23.546], [0.261, 9.144, 21.734], [4.953, 9.592, 16.992], [6.986, 5.644, 23.123], [1.736, 2.143, 23.122], [0.755, 2.19, 15.141], [6.985, 2.144, 23.123], [0.591, 3.893, 23.55], [3.031, 3.895, 23.491], [4.471, 3.786, 19.711], [4.224, 0.429, 19.915], [8.232, 2.146, 21.538], [6.162, 7.711, 17.331], [4.416, 6.656, 17.831], [3.032, 7.396, 23.494], [9.648, 7.393, 22.023], [4.4, 3.896, 22.018], [2.017, 2.783, 17.459], [4.476, 3.888, 16.897], [7.022, 6.416, 18.746], [2.557, 7.045, 17.193], [0.26, 5.643, 21.736], [1.529, 6.42, 11.528], [10.459, 4.472, 15.801], [1.706, 0.548, 18.794], [0.26, 2.143, 21.737], [0.989, 1.1, 16.844], [1.665, 3.56, 19.884], [10.463, 9.868, 17.176], [0.592, 7.393, 23.547], [1.737, 9.142, 23.121], [9.648, 3.893, 22.023], [9.243, 9.559, 14.155], [8.282, 7.395, 23.497], [8.282, 0.394, 23.495], [5.872, 8.895, 19.107], [0.598, 9.43, 19.096], [4.4, 0.396, 22.019], [9.077, 8.637, 15.802], [5.511, 9.146, 21.732], [8.031, 8.834, 17.594], [8.232, 5.647, 21.537], [0.349, 7.426, 16.33], [2.412, 7.722, 11.404], [1.085, 1.58, 12.631], [8.55, 6.435, 19.116], [9.942, 2.201, 17.875], [7.517, 7.266, 13.253], [9.478, 3.176, 13.282], [4.424, 2.302, 16.01], [5.277, 0.13, 18.615], [6.896, 0.658, 19.093], [2.684, 5.873, 15.195], [6.801, 6.392, 14.644], [7.075, 3.406, 18.478], [3.057, 0.716, 16.007], [2.685, 8.654, 16.063], [5.798, 1.852, 15.394], [8.726, 6.55, 15.545], [8.918, 9.825, 12.649], [7.76, 0.856, 11.043], [4.577, 1.532, 17.839], [7.559, 4.895, 13.918], [9.995, 5.939, 16.48], [9.382, 0.181, 19.812]]}, "structure_after_r2SCAN": {"cell_angstrom": [10.5, 10.5, 29.0], "elements": "Si Si O O Si O Si O O O O O Si O O O Si O O O O Si O O Si O O O O O Si O O O O O O Si O O Si O O O Si O O O O O O Si O Si O O O Si O Si Si O Si Si Si Si Si O Si O Si O O O O Hf O Hf O O Hf O O Hf Hf Hf O Hf Hf O Hf O O O O O O O O Hf Hf O O O Hf Hf O Hf O O O O O Hf O O Hf Hf O O O Hf O O O O O Hf O O O Hf Hf O O O O Hf Hf Hf O O O O Be O Be O O O V V O O V O O O O O Be Be O O V O", "tags": "1110110010101001010011110011100110001110111001110010000001111010000001102221222211111211211112222121222122122211211222111121112111222122112121211111111111111111111111", "positions_angstrom": [[8.697, 4.442, 12.71], [0.087, 5.889, 10.884], [9.763, 7.147, 10.234], [8.092, 8.083, 7.917], [0.28, 3.153, 9.172], [6.324, 5.722, 16.207], [3.524, 4.917, 7.942], [3.116, 3.634, 6.998], [1.347, 0.118, 10.297], [4.098, 6.416, 5.451], [4.297, 2.806, 11.521], [0.769, 2.7, 6.022], [0.34, 1.003, 11.206], [2.774, 8.664, 6.421], [2.64, 6.227, 7.584], [7.807, 1.525, 9.689], [5.498, 5.743, 6.083], [0.374, 4.696, 9.809], [1.29, 6.825, 5.495], [4.812, 10.078, 6.015], [2.73, 8.466, 10.23], [4.414, 4.199, 10.71], [9.867, 5.521, 12.323], [3.854, 0.254, 11.007], [6.309, 0.128, 6.209], [5.06, 5.32, 7.589], [5.452, 8.474, 12.086], [4.105, 5.236, 11.939], [3.359, 4.506, 9.507], [6.863, 2.955, 7.652], [2.055, 2.389, 6.978], [5.172, 1.863, 9.429], [9.398, 0.459, 11.718], [10.346, 6.828, 7.836], [1.585, 2.335, 8.536], [8.13, 5.674, 8.93], [5.102, 6.789, 14.093], [4.998, 1.41, 11.001], [4.486, 9.454, 14.316], [6.619, 6.899, 6.027], [0.53, 2.662, 13.533], [10.404, 2.358, 10.483], [6.852, 6.794, 10.737], [3.594, 10.123, 8.45], [2.75, 7.057, 6.19], [1.584, 5.212, 17.423], [5.834, 4.511, 10.022], [7.95, 9.138, 11.586], [6.418, 1.572, 5.45], [9.166, 7.465, 5.595], [6.355, 0.999, 11.731], [3.431, 10.082, 6.843], [10.021, 4.987, 6.084], [7.791, 7.989, 6.31], [2.642, 0.963, 6.48], [6.151, 4.342, 5.476], [6.517, 0.387, 7.794], [6.964, 7.946, 11.84], [7.951, 4.33, 11.289], [2.88, 10.02, 9.94], [3.782, 9.685, 15.744], [9.66, 3.036, 8.005], [7.2, 5.304, 10.212], [9.029, 7.041, 8.756], [10.364, 6.546, 6.225], [6.956, 3.012, 6.019], [6.589, 1.735, 8.679], [8.534, 3.008, 5.622], [9.867, 3.431, 6.43], [1.481, 4.03, 13.55], [4.543, 8.164, 13.345], [7.341, 9.453, 5.756], [5.801, 7.299, 23.444], [8.193, 9.048, 21.437], [2.993, 0.298, 23.392], [5.62, 4.638, 18.162], [5.472, 2.049, 21.633], [9.61, 0.295, 21.922], [5.8, 0.299, 23.444], [2.944, 9.05, 21.435], [0.387, 3.851, 18.429], [9.509, 5.538, 18.043], [9.427, 3.667, 19.83], [3.055, 2.23, 19.278], [2.1, 3.964, 15.684], [6.945, 9.048, 23.022], [9.286, 7.636, 19.668], [8.371, 2.129, 19.177], [4.359, 7.299, 21.918], [3.035, 7.725, 12.865], [2.671, 5.664, 13.1], [3.473, 2.85, 14.673], [1.777, 7.894, 18.676], [5.472, 5.548, 21.632], [2.943, 2.05, 21.435], [0.551, 0.295, 23.448], [2.943, 5.552, 21.435], [7.0, 8.04, 15.446], [8.241, 3.8, 23.396], [7.832, 9.168, 19.436], [1.696, 5.546, 23.022], [5.8, 3.8, 23.446], [0.221, 9.047, 21.634], [4.958, 9.511, 16.914], [6.946, 5.548, 23.023], [1.696, 2.046, 23.022], [0.764, 2.094, 15.066], [6.945, 2.047, 23.023], [0.551, 3.797, 23.45], [2.992, 3.798, 23.391], [4.447, 3.693, 19.606], [4.201, 0.319, 19.82], [8.193, 2.05, 21.438], [6.167, 7.608, 17.245], [4.414, 6.576, 17.756], [2.993, 7.299, 23.394], [9.609, 7.296, 21.923], [4.36, 3.8, 21.918], [1.997, 2.68, 17.388], [4.412, 3.795, 16.797], [7.013, 6.329, 18.67], [2.559, 6.945, 17.119], [0.221, 5.546, 21.636], [1.521, 6.398, 11.516], [10.488, 4.35, 15.771], [1.688, 0.464, 18.724], [0.22, 2.047, 21.638], [0.974, 1.004, 16.754], [1.64, 3.471, 19.794], [10.47, 9.762, 17.097], [0.553, 7.296, 23.447], [1.698, 9.045, 23.022], [9.609, 3.796, 21.923], [9.279, 9.448, 14.074], [8.242, 7.299, 23.397], [8.242, 0.297, 23.395], [5.861, 8.815, 19.026], [0.597, 9.343, 19.03], [4.36, 0.3, 21.92], [9.108, 8.546, 15.724], [5.471, 9.049, 21.632], [8.051, 8.716, 17.525], [8.193, 5.55, 21.438], [0.38, 7.328, 16.214], [2.413, 7.684, 11.385], [1.102, 1.516, 12.57], [8.538, 6.346, 19.03], [9.926, 2.1, 17.783], [7.488, 7.179, 13.184], [9.501, 3.118, 13.231], [4.436, 2.187, 15.922], [5.262, 0.031, 18.529], [6.88, 0.574, 18.971], [2.712, 5.783, 15.142], [6.815, 6.31, 14.57], [7.055, 3.314, 18.354], [3.048, 0.619, 15.948], [2.709, 8.544, 15.972], [5.83, 1.746, 15.338], [8.748, 6.444, 15.462], [8.923, 9.766, 12.585], [7.744, 0.864, 11.03], [4.569, 1.44, 17.756], [7.568, 4.811, 13.87], [10.023, 5.84, 16.392], [9.356, 0.096, 19.717]]}, "run_times": ["melt and quench of 2 cells with the learned potential PET-MAD, 64 runs (166 atoms): 1,975 to 5,824 s each on 4 vCPUs (AMD EPYC, Intel Xeon).", "r²SCAN relaxation, 127 runs (166 atoms): 112 to 1,187 s each on 16 vCPUs (AMD EPYC, Intel Xeon).", "HSE06 single point, 4 runs (166 atoms): 580 to 856 s each on 16 vCPUs (AMD EPYC, Intel Xeon)."]}